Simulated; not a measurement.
{"formula": "Zn6InGa2", "space_group": "P4/mmm", "property": "optical response and colour of a metal", "method": {"name": "r²SCAN", "program": "dft", "known_error": "In our tests on 21 metals, its reflectance near 633 nm missed the measured one by 4 percentage points in the median, but by 19 to 28 in copper, TiN and AuAl₂, and in an earlier test by 38 in VN."}, "notes": ["The spectrum is that of independent particles, without local fields or spin–orbit coupling. The free electrons' damping isn't calculated, but taken as 0.1 eV. The transitions between bands are smeared by 0.1 eV, and their lifetimes, which would smooth peaks and dips, are left out.", "A reflectance is a flat surface's at normal incidence, and the colour is that of its mirror reflection in daylight. They and ε are means over polarisations. The film is free-standing and has that mean ε, and the sunlight is AM1.5G. The sphere is far smaller than the wavelength, and a value for a range is a mean over photon energy. The dip is the lowest clear local minimum from 390 to 750 nm, and its place is only rough.", "The lowest plasmon is taken as the first energy at which ε₁ rises through zero with an ε₂ under 2, or under 5 if that zero is sharp. The strongest peak of energy loss can lie far higher. Over 8 eV ε₁ often grazes zero, so the plasmon can be many eV wide, and another zero could have counted. Its energy hasn't been tested against measurement."], "values": {"unscreened_plasma_energy_of_free_electrons_eV": 8.62, "least_unscreened_plasma_energy_over_polarisations_eV": 8.3, "polarisation_of_plasmon_and_onset": "none, as they are those of the mean ε", "lowest_plasmon_eV": 12.37, "interband_onset_eV": null, "reflectance_percent": {"450 nm": 80, "550 nm": 81, "633 nm": 83, "650 nm": 84}, "permittivity_at_633_nm": {"ε1": -31, "ε2": 22}, "dip_in_reflectance": {"wavelength_nm": 520, "reflectance_percent": 80}, "interband_ε2": {"0.5 eV": 166, "0.75 eV": 91, "1 eV": 74, "1.25 eV": 49, "1.5 eV": 31, "2 eV": 21, "3 eV": 11, "5 eV": 1.8}, "plasmonic_quality_−ε1/ε2_at_633_nm": 1.4, "colour_CIELAB": {"L*": 92, "a*": 1, "b*": 1, "C*": 1}, "sunlight_absorbed_by_an_opaque_piece_percent": 15, "daylight_through_a_10_nm_film_percent": 13, "width_of_hyperbolic_range_eV": 0.0, "absorption_of_a_small_sphere_in_water_um2_per_um3": {"400 to 700 nm": 6.4, "700 to 1350 nm": 1.2}, "mean_interband_ε2_from_800_to_2500_nm": 74}, "structure": {"cell": {"a": 3.959, "c": 9.639}, "sites": [["Zn", "1a", 0, 0, 0], ["Zn", "1c", 0.5, 0.5, 0], ["Zn", "4i", 0, 0.5, 0.1899], ["In", "1b", 0, 0, 0.5], ["Ga", "2h", 0.5, 0.5, 0.3665]], "relaxed_in": "r²SCAN", "starting_structure": "a calculated one from the Alexandria database"}, "ground_state": {"method": "r²SCAN", "program": "dft", "energy_above_hull_meV_per_atom": 60, "magnetic_order": "none"}, "notes_on_the_results": {"notes": ["The free electrons' plasma energy is 8.62 eV (8.8 across c and 8.3 along c). With the transitions between bands, the lowest plasmon lies at 12.37 eV, where the mean ε₁ rises through zero and ε₂, with the free electrons' part, is 0.51.", "The mean ε₂ of the transitions between bands is already over 1 at 0.3 eV, the lowest energy that is looked at, so no onset is given. A clear window, in which it stays under 1 just above the plasmon, is looked for only where the plasmon lies under 5 eV.", "At 633 nm, depending on the polarisation, it reflects 85% across c and 80% along c, a contrast of 4 points by the unrounded values.", "The absorption of a small sphere of it in water has no strong, clear peak between 0.5 and 5 eV, but rises to 57 μm² per μm³ by 5 eV. The sphere's plasmon needs ε₁ near −3.5 and a small ε₂."]}, "run_times": {"this_property": ["r²SCAN single point with independent-particle optics (9 atoms, 384 k-points, 192-point k-mesh for the optics, 105 bands, k·p interpolation between the k-points): 59 s on 4 vCPUs (AMD EPYC)."]}}